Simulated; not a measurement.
{"formula": "Nb3S2", "space_group": "I4/mmm", "property": "relaxed structure and formation energy", "method": {"name": "r²SCAN+rVV10", "program": "dft", "known_error": "On layered crystals in our tests, it missed measured formation enthalpies by 0.08 eV per atom and volumes by 1.9% on average. Its competing phases and elements may have used any of our builds. Put on one zero, their energies agreed within 0.13 meV per atom in nine of ten, but about one magnetic run in fifty ended in another state."}, "notes": ["A learned potential took the relaxation's first steps, and DFT finished it. No distortion of lower symmetry was looked for, except any that an order of spins or orbitals brings, so the crystal may be unstable against one.", "The hull is built from a list of measured and predicted phases of these elements, in the same method. Most of those were relaxed by a learned potential and then loosely by DFT, which in a few left the potential's cell as it was.", "In our tests the cohesive energies of 22 transition metals missed by 0.4 eV per atom on average, and a compound carries its elements' errors in proportion.", "The states at the Fermi level are averaged over about 0.1 eV.", "A label such as Nb1 counts that element's sites, in the structure's order.", "The formation energy is relative to bcc Nb and orthorhombic S₈."], "caution": "Some of these results are doubtful; see the notes after them.", "structure": {"cell": {"a": 3.34, "c": 15.446}, "sites": [["Nb", "2a", 0, 0, 0], ["Nb", "4e", 0, 0, 0.393], ["S", "4e", 0, 0, 0.1693]], "relaxed_in": "r²SCAN+rVV10", "before_relaxation": {"source": "a calculated one from the Alexandria database", "space_group": "I4/mmm", "cell": {"a": 3.359, "c": 17.064}, "sites": [["Nb", "2a", 0, 0, 0], ["Nb", "4e", 0, 0, 0.4046], ["S", "4e", 0, 0, 0.155]]}}, "values": {"formation_energy_eV_per_atom": -0.89, "energy_above_hull_meV_per_atom": 69, "cohesive_energy_eV_per_atom": 6.18, "band_gap_eV": 0.0, "states_at_fermi_level_per_eV_per_atom": 0.41, "unenhanced_sommerfeld_coefficient_mJ_per_K2_per_mol_of_atoms": 0.96, "density_g_per_cm3": 6.61, "volume_Å3_per_atom": 17.23, "magnetic_order": "none", "dimensions_of_bonding": 2, "is_polar": false, "nearest_neighbours_Å": {"Nb–S": 2.55}, "neighbours": {"Nb1": "2 S at 2.62 Å (180° apart) and 12 Nb (8 at 2.88 and 4 at 3.34 Å)", "Nb2": "5 S (4 at 2.55 and 1 at 3.45 Å) and 9 Nb (4 at 2.88, 1 at 3.31 and 4 at 3.34 Å)", "S": "6 Nb (4 at 2.55, 1 at 2.62 and 1 at 3.45 Å)"}, "lowest_mixture_of_other_formulas": [{"formula": "Nb14S5", "space_group": "Pnma", "share_of_atoms": 0.556, "formation_energy_eV_per_atom": -0.677, "structure_is_from": "the Materials Project"}, {"formula": "Nb3S4", "space_group": "P6_3/m", "share_of_atoms": 0.444, "formation_energy_eV_per_atom": -1.313, "structure_is_from": "the Materials Project"}], "energy_above_that_mixture_meV_per_atom": 69}, "notes_on_the_results": {"notes": ["Through its 2 S, Nb1 shares corners with 10 Nb (Nb–S–Nb 68 to 180°). Through its 5 S, Nb2 shares edges with 8 Nb, and corners with 9 Nb (Nb–S–Nb 68 to 180°).", "The strongest bonds, judged by their lengths, form layers, and the shortest contact between those is S–S at 3.43 Å. The longer bonds between the layers, of which the shortest is Nb–S at 3.45 Å, would make it count as three-dimensional if all were about 0.1 Å shorter, so calling it layered says little about how firmly the layers hold.", "Learned potentials relaxed some other structures of this formula and put them higher, and DFT didn't calculate them, so one may still be lower.", "No lower state came from starting with parallel spins. The first, coarse run had moments, which died in the relaxation."]}, "run_times": {"relaxation_and_ground_state": ["The learned potential PET-MAD, first guess at the structure, which DFT may not use (5 atoms): 11 s on 4 vCPUs (Intel Xeon).", "r²SCAN+rVV10 single point, 4 runs (5 atoms): from 7 s (100 k-points, spin-polarised) to 8 s (512 k-points, spin-polarised, light settings) on 4 vCPUs (AMD EPYC), summing to 30 s.", "r²SCAN+rVV10 relaxation, 3 runs (5 atoms): from 9 s (512 k-points, spin-polarised, 8 steps) to 14 s (1,125 k-points, 10 steps) on 16 vCPUs (AMD EPYC), summing to 33 s.", "r²SCAN+rVV10 single point with band energies (5 atoms, 576 k-points, bands at 223 k-points): 12 s on 4 vCPUs (AMD EPYC).", "Together these used 12 vCPU-minutes."]}}